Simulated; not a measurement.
{"series": "Ions by the loss of X from Se(NEt2)X, in the gas", "what_changes": "the ligand X", "about": "These values are gathered from the members' own records, and the series may have further members that aren't given here. A pair of members is compared in the methods that have both. The methods disagree on it if two put it in opposite orders, each by more than any stated margin, and it's otherwise too close to tell if one is within that margin. Signs are counted likewise. A percentage is null where the mean size is within the margin. Agreement between methods doesn't show that they're right.", "quantities": [{"quantity": "the threshold at 0 K of dissociative attachment, with the electron on what is lost, in eV", "methods_and_checks": ["A threshold is the least energy that an electron has to bring for the parts at rest, with no barrier or resonance calculated, and a negative one means that the step gives out energy. Single points in PySCF, in a triple-zeta basis with diffuse functions (quadruple zeta for CCSD(T)), on ωB97X-D3(BJ) structures, with a shared spin–orbit shift and, unless the value is vertical, zero-point energy. A member may never have been made. Each ion has the lowest form that any start reached. Other isomers weren't searched for, and may lie lower. Thresholds of attachment aren't checked against measurements."], "members": [{"member": "e⁻ + SeH(NEt2) → Se(NEt2) + H⁻ (X = H)", "ωB97M-V": 1.93, "PBE0-D3(BJ)": 2.01, "r²SCAN-D4": 1.91, "B2GP-PLYP-D3(BJ)": 2.07, "CCSD(T)": 2.01}, {"member": "e⁻ + SeMe(NEt2) → Se(NEt2) + CH3⁻ (X = Me)", "ωB97M-V": 2.15, "PBE0-D3(BJ)": 2.22, "r²SCAN-D4": 2.07, "B2GP-PLYP-D3(BJ)": 2.14, "CCSD(T)": 2.16}, {"member": "e⁻ + SeCl(NEt2) → Se(NEt2) + Cl⁻ (X = Cl)", "ωB97M-V": -1.04, "PBE0-D3(BJ)": -0.95, "r²SCAN-D4": -1.01, "B2GP-PLYP-D3(BJ)": -1.05, "CCSD(T)": -1.0}, {"member": "e⁻ + Se(NH2)(NEt2) → Se(NEt2) + NH2⁻ (X = NH2, amido)", "ωB97M-V": 1.52, "PBE0-D3(BJ)": 1.58, "r²SCAN-D4": 1.44, "B2GP-PLYP-D3(BJ)": 1.44, "CCSD(T)": 1.48}, {"member": "e⁻ + Se(NEt2)(OH) → Se(NEt2) + OH⁻ (X = OH, hydroxo)", "ωB97M-V": 0.85, "PBE0-D3(BJ)": 0.89, "r²SCAN-D4": 0.83, "B2GP-PLYP-D3(BJ)": 0.75, "CCSD(T)": 0.83}], "agreement": {"margin": 0.05, "all methods": {"on_each_member's_sign": {"agree": 5, "disagree": 0}, "on_each_pair's_order": {"agree": 10, "disagree": 0}}, "PBE0-D3(BJ) against ωB97M-V": {"on_each_member's_sign": {"agree": 5, "disagree": 0}, "on_each_pair's_order": {"agree": 10, "disagree": 0}, "mean_difference": 0.068, "mean_absolute_difference_as_percent_of_the_mean_size": 4.5, "mean_absolute_difference_in_changes_between_members_as_percent_of_their_mean_size": 1.6}, "r²SCAN-D4 against ωB97M-V": {"on_each_member's_sign": {"agree": 5, "disagree": 0}, "on_each_pair's_order": {"agree": 10, "disagree": 0}, "mean_difference": -0.034, "mean_absolute_difference_as_percent_of_the_mean_size": 3.1, "mean_absolute_difference_in_changes_between_members_as_percent_of_their_mean_size": 3.8}, "B2GP-PLYP-D3(BJ) against ωB97M-V": {"on_each_member's_sign": {"agree": 5, "disagree": 0}, "on_each_pair's_order": {"agree": 10, "disagree": 0}, "mean_difference": -0.012, "mean_absolute_difference_as_percent_of_the_mean_size": 4.5, "mean_absolute_difference_in_changes_between_members_as_percent_of_their_mean_size": 7.4}, "CCSD(T) against ωB97M-V": {"on_each_member's_sign": {"agree": 5, "disagree": 0}, "on_each_pair's_order": {"agree": 10, "disagree": 0}, "mean_difference": 0.014, "mean_absolute_difference_as_percent_of_the_mean_size": 2.5, "mean_absolute_difference_in_changes_between_members_as_percent_of_their_mean_size": 4.0}}}, {"quantity": "the threshold at 0 K of dissociative ionisation, in eV", "methods_and_checks": ["A threshold is the least energy that an electron has to bring for the parts at rest, with no barrier or resonance calculated, and a negative one means that the step gives out energy. Single points in PySCF, in a triple-zeta basis with diffuse functions (quadruple zeta for CCSD(T)), on ωB97X-D3(BJ) structures, with a shared spin–orbit shift and, unless the value is vertical, zero-point energy. A member may never have been made. Each ion has the lowest form that any start reached. Other isomers weren't searched for, and may lie lower. The check that follows covers only the members that are marked as within it. On 16 measured thresholds of dissociative ionisation (of halomethanes, three hydrides and three carbonyls), ωB97M-V is off by a mean of 0.25 eV (2.1%), which passes the limit of 3% that was set beforehand, as do its trends."], "members": [{"member": "e⁻ + SeH(NEt2) → Se(NEt2)⁺ + H + 2 e⁻ (X = H)", "ωB97M-V": 10.22, "PBE0-D3(BJ)": 10.12, "r²SCAN-D4": 10.07, "B2GP-PLYP-D3(BJ)": 10.01, "CCSD(T)": 10.12}, {"member": "e⁻ + SeMe(NEt2) → Se(NEt2)⁺ + CH3 + 2 e⁻ (X = Me)", "ωB97M-V": 9.72, "PBE0-D3(BJ)": 9.67, "r²SCAN-D4": 9.42, "B2GP-PLYP-D3(BJ)": 9.51, "CCSD(T)": 9.6}, {"member": "e⁻ + SeCl(NEt2) → Se(NEt2)⁺ + Cl + 2 e⁻ (X = Cl)", "ωB97M-V": 10.06, "PBE0-D3(BJ)": 10.09, "r²SCAN-D4": 10.05, "B2GP-PLYP-D3(BJ)": 9.88, "CCSD(T)": 9.92}, {"member": "e⁻ + Se(NH2)(NEt2) → Se(NEt2)⁺ + NH2 + 2 e⁻ (X = NH2, amido)", "ωB97M-V": 9.71, "PBE0-D3(BJ)": 9.64, "r²SCAN-D4": 9.45, "B2GP-PLYP-D3(BJ)": 9.51, "CCSD(T)": 9.59}, {"member": "e⁻ + Se(NEt2)(OH) → Se(NEt2)⁺ + OH + 2 e⁻ (X = OH, hydroxo)", "ωB97M-V": 10.07, "PBE0-D3(BJ)": 9.99, "r²SCAN-D4": 9.92, "B2GP-PLYP-D3(BJ)": 9.91, "CCSD(T)": 10.0}], "agreement": {"margin": 0.05, "all methods": {"on_each_member's_sign": {"agree": 5, "disagree": 0}, "on_each_pair's_order": {"agree": 7, "disagree": 1, "too_close_to_tell": 2}}, "PBE0-D3(BJ) against ωB97M-V": {"on_each_member's_sign": {"agree": 5, "disagree": 0}, "on_each_pair's_order": {"agree": 7, "disagree": 0, "too_close_to_tell": 3}, "mean_difference": -0.054, "mean_absolute_difference_as_percent_of_the_mean_size": 0.7, "mean_absolute_difference_in_changes_between_members_as_percent_of_their_mean_size": 21.2}, "r²SCAN-D4 against ωB97M-V": {"on_each_member's_sign": {"agree": 5, "disagree": 0}, "on_each_pair's_order": {"agree": 7, "disagree": 0, "too_close_to_tell": 3}, "mean_difference": -0.174, "mean_absolute_difference_as_percent_of_the_mean_size": 1.7, "mean_absolute_difference_in_changes_between_members_as_percent_of_their_mean_size": 50.4}, "B2GP-PLYP-D3(BJ) against ωB97M-V": {"on_each_member's_sign": {"agree": 5, "disagree": 0}, "on_each_pair's_order": {"agree": 8, "disagree": 0, "too_close_to_tell": 2}, "mean_difference": -0.192, "mean_absolute_difference_as_percent_of_the_mean_size": 1.9, "mean_absolute_difference_in_changes_between_members_as_percent_of_their_mean_size": 9.5}, "CCSD(T) against ωB97M-V": {"on_each_member's_sign": {"agree": 5, "disagree": 0}, "on_each_pair's_order": {"agree": 8, "disagree": 0, "too_close_to_tell": 2}, "mean_difference": -0.11, "mean_absolute_difference_as_percent_of_the_mean_size": 1.1, "mean_absolute_difference_in_changes_between_members_as_percent_of_their_mean_size": 11.7}}}, {"quantity": "the threshold at 0 K of dissociative attachment, with the electron on what remains, in eV", "methods_and_checks": ["A threshold is the least energy that an electron has to bring for the parts at rest, with no barrier or resonance calculated, and a negative one means that the step gives out energy. Single points in PySCF, in a triple-zeta basis with diffuse functions (quadruple zeta for CCSD(T)), on ωB97X-D3(BJ) structures, with a shared spin–orbit shift and, unless the value is vertical, zero-point energy. A member may never have been made. Each ion has the lowest form that any start reached. Other isomers weren't searched for, and may lie lower. Thresholds of attachment aren't checked against measurements."], "members": [{"member": "e⁻ + SeH(NEt2) → Se(NEt2)⁻ + H (X = H)", "ωB97M-V": 1.22, "PBE0-D3(BJ)": 1.21, "r²SCAN-D4": 1.2, "B2GP-PLYP-D3(BJ)": 1.17, "CCSD(T)": 1.17}, {"member": "e⁻ + SeMe(NEt2) → Se(NEt2)⁻ + CH3 (X = Me)", "ωB97M-V": 0.73, "PBE0-D3(BJ)": 0.76, "r²SCAN-D4": 0.55, "B2GP-PLYP-D3(BJ)": 0.67, "CCSD(T)": 0.65}, {"member": "e⁻ + SeCl(NEt2) → Se(NEt2)⁻ + Cl (X = Cl)", "ωB97M-V": 1.07, "PBE0-D3(BJ)": 1.19, "r²SCAN-D4": 1.17, "B2GP-PLYP-D3(BJ)": 1.05, "CCSD(T)": 0.97}, {"member": "e⁻ + Se(NH2)(NEt2) → Se(NEt2)⁻ + NH2 (X = NH2, amido)", "ωB97M-V": 0.71, "PBE0-D3(BJ)": 0.74, "r²SCAN-D4": 0.58, "B2GP-PLYP-D3(BJ)": 0.68, "CCSD(T)": 0.64}, {"member": "e⁻ + Se(NEt2)(OH) → Se(NEt2)⁻ + OH (X = OH, hydroxo)", "ωB97M-V": 1.08, "PBE0-D3(BJ)": 1.09, "r²SCAN-D4": 1.04, "B2GP-PLYP-D3(BJ)": 1.07, "CCSD(T)": 1.05}], "agreement": {"margin": 0.05, "all methods": {"on_each_member's_sign": {"agree": 5, "disagree": 0}, "on_each_pair's_order": {"agree": 7, "disagree": 1, "too_close_to_tell": 2}}, "PBE0-D3(BJ) against ωB97M-V": {"on_each_member's_sign": {"agree": 5, "disagree": 0}, "on_each_pair's_order": {"agree": 7, "disagree": 0, "too_close_to_tell": 3}, "mean_difference": 0.036, "mean_absolute_difference_as_percent_of_the_mean_size": 4.2, "mean_absolute_difference_in_changes_between_members_as_percent_of_their_mean_size": 20.4}, "r²SCAN-D4 against ωB97M-V": {"on_each_member's_sign": {"agree": 5, "disagree": 0}, "on_each_pair's_order": {"agree": 7, "disagree": 0, "too_close_to_tell": 3}, "mean_difference": -0.054, "mean_absolute_difference_as_percent_of_the_mean_size": 9.8, "mean_absolute_difference_in_changes_between_members_as_percent_of_their_mean_size": 48.9}, "B2GP-PLYP-D3(BJ) against ωB97M-V": {"on_each_member's_sign": {"agree": 5, "disagree": 0}, "on_each_pair's_order": {"agree": 8, "disagree": 0, "too_close_to_tell": 2}, "mean_difference": -0.034, "mean_absolute_difference_as_percent_of_the_mean_size": 3.5, "mean_absolute_difference_in_changes_between_members_as_percent_of_their_mean_size": 9.5}, "CCSD(T) against ωB97M-V": {"on_each_member's_sign": {"agree": 5, "disagree": 0}, "on_each_pair's_order": {"agree": 8, "disagree": 0, "too_close_to_tell": 2}, "mean_difference": -0.066, "mean_absolute_difference_as_percent_of_the_mean_size": 6.9, "mean_absolute_difference_in_changes_between_members_as_percent_of_their_mean_size": 12.4}}}]}